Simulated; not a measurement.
{"formula": "Mn2PtN", "space_group": "Pmmn", "property": "electric field gradients and quadrupole couplings", "method": {"name": "r²SCAN", "program": "dft", "known_error": "In our tests on 74 crystals, none a known magnet or with a U, 83 quadrupole couplings lay typically 10% from the measured ones, but small ones can be far off, and in four salts with nearly degenerate d orbitals Fe's Mössbauer splittings were mostly 1.6 to 3 times too large."}, "notes": ["The gradients are for atoms at rest. Vzz is the tensor's principal value of largest size. A coupling is the size of eQVzz/h, for the isotope's tabulated quadrupole moment Q (Stone, IAEA, INDC(NDS)-0833, 2021). A site's number counts its element's sites in the structure's order.", "Spin–orbit coupling is left out, which can move the gradients at and beside Pt. In our tests it moved some heavy elements' by next to nothing, and Bi's in Bi₂Se₃ by over half.", "The gradients are those of the magnetic state, whose order, uneven filling of the orbitals or slight distortion can give a site a gradient or an asymmetry that the structure's symmetry forbids. Where it makes a site's atoms differ, the largest is given. An NQR line leaves out the hyperfine field of that order, which would split it.", "The remaining notes are on the crystal's structure and ground state.", "r²SCAN can give a metal moments that are too large, or that the real one lacks, and can choose the wrong order.", "r²SCAN's large moments on Mn made several metals' volumes over 5% too large in our tests."], "caution": "Some of these results are doubtful; see the notes after them.", "structure": {"origin_choice": 2, "cell": {"a": 2.867, "b": 4.029, "c": 8.396}, "sites": [["Mn", "2a", 0.25, 0.25, 0.0859], ["Mn", "2a", 0.25, 0.25, 0.7301], ["Pt", "2a", 0.25, 0.25, 0.4076], ["N", "2b", 0.25, 0.75, 0.089]], "relaxed_in": "r²SCAN", "starting_structure": "a calculated one from the Alexandria database"}, "values": {"sites": {"Mn1": {"Vzz_1e21_V_per_m2": 2.71, "asymmetry": 0.49, "Vzz_axis": "at 90° to its shortest bond (to N)", "isotope": "55Mn", "quadrupole_coupling_size_MHz": 21.6, "highest_NQR_line_MHz": 6.21}, "Mn2": {"Vzz_1e21_V_per_m2": -2.74, "asymmetry": 0.08, "Vzz_axis": "towards a neighbouring N", "isotope": "55Mn", "quadrupole_coupling_size_MHz": 21.9, "highest_NQR_line_MHz": 6.56}, "Pt": {"Vzz_1e21_V_per_m2": null}, "N": {"Vzz_1e21_V_per_m2": 0.83, "asymmetry": 0.96, "isotope": "14N", "quadrupole_coupling_size_MHz": 0.41, "highest_NQR_line_MHz": 0.405}}}, "ground_state": {"method": "r²SCAN", "program": "dft", "energy_above_hull_meV_per_atom": 110, "magnetic_order": "antiferromagnetic"}, "notes_on_the_results": {"notes": ["In 10²¹ V/m², Vzz comes out as −3.75 (asymmetry 0.67) at Pt. That isn't given as a value, since it's what is left of large parts that cancel, on which our codes have disagreed.", "By Löwdin's projections, Mn1's d orbitals hold 5.46 electrons, and dxy + dx²−y² − (dxz + dyz)/2 − dz² is −0.05, with z along the axis of Vzz; Mn2's d orbitals hold 5.48 electrons, and dxy + dx²−y² − (dxz + dyz)/2 − dz² is −0.01, with z along the axis of Vzz. These counts move charge from anions to cations, so they compare only between sites with like neighbours, and to about 0.03 electron. A positive imbalance makes Vzz more positive, but uneven p orbitals, which aren't counted, often outweigh it.", "At N, a coarser mesh of k-points may change the gradient by up to a quarter, or by 0.04 × 10²¹ V/m² where it is small.", "Where the asymmetry is near 1, Vzz's sign and axis say little.", "The remaining notes are on the crystal's structure and ground state.", "In its magnetic order, a distortion strains the crystal by up to 1.7% and shifts atoms by up to 0.02 Å, which is averaged out in the structure that is given."]}, "run_times": {"this_property": ["r²SCAN single point with electric field gradients, 2 runs (16 atoms, spin-polarised): 61 s (420 k-points) and 1.9 min (972 k-points) on 16 vCPUs (AMD EPYC).", "r²SCAN single point (16 atoms, 420 k-points, spin-polarised): 77 s on 16 vCPUs (AMD EPYC).", "Together these used 67 vCPU-minutes."]}}